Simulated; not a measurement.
{"formula": "Ag2ZnF5", "space_group": "Cc", "property": "electric field gradients and quadrupole couplings", "method": {"name": "r²SCAN", "program": "dft", "known_error": "In our tests on 74 crystals, none a known magnet or with a U, 83 quadrupole couplings lay typically 10% from the measured ones, but small ones can be far off, and in four salts with nearly degenerate d orbitals Fe's Mössbauer splittings were mostly 1.6 to 3 times too large."}, "notes": ["The gradients are for atoms at rest. Vzz is the tensor's principal value of largest size. A coupling is the size of eQVzz/h, for the isotope's tabulated quadrupole moment Q (Stone, IAEA, INDC(NDS)-0833, 2021). A site's number counts its element's sites in the structure's order.", "The gradients are those of the magnetic state, whose order, uneven filling of the orbitals or slight distortion can give a site a gradient or an asymmetry that the structure's symmetry forbids. Where it makes a site's atoms differ, the largest is given. An NQR line leaves out the hyperfine field of that order, which would split it.", "The remaining notes are on the crystal's structure and ground state.", "r²SCAN can choose the wrong magnetic order, or give one to a crystal that really has none."], "caution": "Some of these results are doubtful; see the notes after them.", "structure": {"cell": {"a": 11.862, "b": 5.494, "c": 7.433, "beta": 116.28}, "sites": [["Ag", "4a", 0, 0.0047, 0], ["Ag", "4a", 0.18, 0.4784, 0.8236], ["Zn", "4a", 0.3155, 0.0116, 0.1145], ["F", "4a", 0.1269, 0.1952, 0.4358], ["F", "4a", 0.1946, 0.2744, 0.0996], ["F", "4a", 0.2946, 0.131, 0.845], ["F", "4a", 0.3782, 0.3048, 0.5863], ["F", "4a", 0.4706, 0.2189, 0.2335]], "relaxed_in": "r²SCAN", "starting_structure": "a calculated one from the Alexandria database"}, "values": {"sites": {"Ag1": {"Vzz_1e21_V_per_m2": 2.87, "asymmetry": 0.32}, "Ag2": {"Vzz_1e21_V_per_m2": 6.84, "asymmetry": 0.6}, "Zn": {"Vzz_1e21_V_per_m2": 3.79, "asymmetry": 0.34, "Vzz_axis": "at 87° to its shortest bond (to F)", "isotope": "67Zn", "quadrupole_coupling_size_MHz": 11.2, "highest_NQR_line_MHz": 3.28}, "F1": {"Vzz_1e21_V_per_m2": 14.1, "asymmetry": 0.27}, "F2": {"Vzz_1e21_V_per_m2": 5.67, "asymmetry": 0.73}, "F3": {"Vzz_1e21_V_per_m2": -6.94, "asymmetry": 0.72}, "F4": {"Vzz_1e21_V_per_m2": 10.6, "asymmetry": 0.14}, "F5": {"Vzz_1e21_V_per_m2": -4.5, "asymmetry": 0.93}}}, "ground_state": {"method": "r²SCAN", "program": "dft", "energy_above_hull_meV_per_atom": 39, "magnetic_order": "ferromagnetic", "kind_of_order_is_decided_in_this_method": false}, "notes_on_the_results": {"notes": ["Where the asymmetry is near 1, Vzz's sign and axis say little.", "The remaining notes are on the crystal's structure and ground state.", "The magnetic order is undecided, since the lowest states are too close to rank with confidence.", "Without a U, the gap in r²SCAN of a compound with moments on an open d shell can be several times too narrow."]}, "run_times": {"this_property": ["r²SCAN single point with electric field gradients (16 atoms, 240 k-points, spin-polarised): 54 s on 16 vCPUs (AMD EPYC)."]}}